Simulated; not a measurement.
{"material": "R-3m PtCoO₂(01-12) on C2/m Ni₃Sn₄(001)", "family": "joints between two conductors", "design": {"substrate": "Ni3Sn4", "film": "PtCoO2", "fit": 1}, "method": "One abrupt interface between two stoichiometric slabs in vacuum, at 0 K, with the film strained to the substrate. Indices are on the axes of each space group's standard setting. Each crystal was relaxed beforehand in r²SCAN+rVV10 in VASP. The learned potential PET-MAD ranked its faces and endings, and with D3 chose the arrangement, and but for magnetic metals and some other magnets set the film's thinning and inner displacements and each slab's far face, which DFT holds as they are. r²SCAN+rVV10 in our DFT code (PAW, 480 eV, dipole correction) relaxed up to 6 Å on each side of the interface, and the same atoms of each slab alone, for up to three pairs of endings. The values are those of the pair with the highest work of separation less the cost of its two cuts, which is the potential's less what the bare slabs gain in DFT.", "check_against_measurements": {"summary": "The works were compared with published values for 30 pairs. The 6 pairs of solid elements, whose values rest on estimated surface energies, were 0.27 J/m² off (root mean square), but the 24 of a metal on a carbide, nitride or boride, mostly measured as liquid drops and then raised by 28% (the median by which the solid metals' calculated surface energies exceed their liquids' measured surface tensions), were 1.3 J/m² too high on average, and their differences hardly beat predicting none (1.15 against 1.26 J/m²). The work functions of 41 faces, nearly all of elements, were 0.31 eV off, and 0.11 eV too low on average. Works between other compounds, and the distance, are unchecked. About a fifth of the library was added after this comparison: most of its magnets, ordered alloys and semimetals, every crystal of over 24 atoms, and those with Pr, Nd or a noble gas.", "properties": {"work of separation": {"bar": "missed, with an error in a change of 1.18 J/m², against a bar of 0.45 and 1.44 for predicting no change", "least_change_taken_as_resolved": "1.45 J/m²"}, "contact potential": {"bar": "missed, with an error in a change of 0.41 eV, against a bar of 0.30 and 0.82 for predicting no change", "least_change_taken_as_resolved": "0.45 eV"}}}, "warnings": ["Nothing tests how far the two crystals would react in time, or whether this interface could be grown. Other faces, endings or oxygen contents can give very different values."], "substrate": {"formula": "Ni3Sn4", "space_group": "C2/m", "lattice_lengths_A": [12.135, 4.041, 5.201], "face": "(001)", "cells_in_the_ending": 1, "outer_planes_before_relaxing": "NiSn, Sn at 0.7 Å, Ni at 1.7 Å, Sn at 2.6 Å", "on_the_relaxed_bare_face": "each element's outermost atom lies at a depth of 0.0 Å for Sn and 0.1 Å for Ni", "bare_work_function_eV": 4.41}, "film": {"formula": "PtCoO2", "space_group": "R-3m", "lattice_lengths_A": [2.815, 2.815, 17.819], "face": "(01-12)", "cells_in_the_ending": 1, "outer_planes_before_relaxing": "O, PtCo at 0.5 Å, O at 1.1 Å, O at 2.4 Å", "on_the_relaxed_bare_face": "each element's outermost atom lies at a depth of 0.0 Å for O, 0.6 Å for Co and 0.6 Å for Pt", "note": "The lattice lengths are the unstrained crystal's, and the bare levels the strained film's.", "bare_work_function_eV": 5.17}, "fit": "6 cells of PtCoO₂(01-12) on 4 of Ni₃Sn₄(001), with [2-1-10] along [010], in 98.1 Å² and 204 atoms; the film is strained by −1.5% and −4.3% in the plane and +2.4% along its normal", "values": {"work_of_separation_J_per_m2": 2.0, "shortest_distance_across_A": 2.25, "contact_potential_eV": 0.76}, "standard_errors": {}, "definitions": {"work_of_separation_J_per_m2": "The energy to part the interface into two relaxed slabs, with the film still strained.", "shortest_distance_across_A": "The shortest distance between an atom of the substrate and one of the film.", "contact_potential_eV": "The film's work function less the substrate's, on the bare faces that join."}, "search": ["the learned potential PET-MAD, with D3's dispersion, relaxed 32 placings, and has a work of separation of 2.05 J/m² for this one", "Ni₃Sn₄ ends, before relaxing and in one cell of its face, in NiSn, Sn at 0.7 Å, Ni at 1.7 Å, Sn at 2.6 Å", "PtCoO₂ ends, before relaxing and in one cell of its face, in O, PtCo at 0.5 Å, O at 1.1 Å, O at 2.4 Å"], "other_endings": [], "bonding": "shortest distance across 2.25 Å (O–Sn, the film's atom first); contacts within 1.17 times their covalent radii and 0.7 Å of both atoms' shortest: O–Sn 2.0 per nm² at 2.25–2.28 Å, Co–Ni 4.1 per nm² at 2.59–2.77 Å, Pt–Sn 6.1 per nm² at 2.62–2.97 Å, Pt–Ni 4.1 per nm² at 2.67–2.97 Å, Co–Sn 4.1 per nm² at 2.72–2.85 Å", "structure": {"cell_A": [[-8.081, 0.0, 0.0], [0.0, -12.135, 0.0], [0.0, 0.0, 40.32]], "symbols": "Ni Sn Sn Ni Sn Sn Ni Ni Sn Sn Ni Sn Sn Ni Ni Sn Sn Ni Sn Sn Ni Ni Sn Sn Ni Sn Sn Ni Ni Sn Sn Ni Sn Sn Ni Ni Sn Sn Ni Sn Sn Ni Ni Sn Sn Ni Sn Sn Ni Ni Sn Sn Ni Sn Sn Ni Ni Sn Sn Ni Sn Sn Ni Ni Sn Sn Ni Sn Sn Ni Ni Sn Sn Ni Sn Sn Ni Ni Sn Sn Ni Sn Sn Ni O Co Pt O O Co Pt O O Co Pt O O Co Pt O O Co Pt O O Co Pt O O Co Pt O O Co Pt O O Co Pt O O Co Pt O O Co Pt O O Co Pt O O Co Pt O O Co Pt O O Co Pt O O Co Pt O O Co Pt O O Co Pt O O Co Pt O O Co Pt O O Co Pt O O Co Pt O O Co Pt O O Co Pt O O Co Pt O O Co Pt O O Co Pt O O Co Pt O O Co Pt O O Co Pt O", "substrate_atoms": 84, "positions_from_the_learned_potential_A": [[-6.06, -5.5, 7.48], [-4.04, -3.92, 7.39], [-6.06, -1.03, 7.85], [-6.06, -3.33, 8.9], [-6.06, -5.7, 9.93], [-4.04, -2.87, 10.45], [-6.06, -1.2, 10.62], [-4.04, -0.79, 12.25], [-4.04, -5.15, 12.37], [-6.06, -2.36, 13.0], [-6.06, -4.7, 13.94], [-4.04, -0.98, 14.88], [-4.04, -4.26, 15.51], [-6.06, -2.55, 15.63], [-4.04, -2.17, 17.25], [-6.06, -0.49, 17.36], [-6.06, -3.68, 18.03], [-6.06, -6.07, 18.92], [-3.98, -2.26, 20.06], [-4.07, -5.52, 20.34], [-6.02, -3.82, 20.62], [-2.02, -5.5, 7.48], [-0.0, -3.92, 7.39], [-2.02, -1.03, 7.85], [-2.02, -3.33, 8.9], [-2.02, -5.7, 9.93], [-0.0, -2.87, 10.45], [-2.02, -1.2, 10.62], [-0.0, -0.79, 12.25], [-8.08, -5.15, 12.37], [-2.02, -2.36, 13.0], [-2.02, -4.7, 13.94], [0.0, -0.98, 14.88], [-0.0, -4.26, 15.51], [-2.02, -2.55, 15.63], [-0.01, -2.17, 17.27], [-2.03, -0.48, 17.37], [-2.02, -3.71, 18.01], [-2.0, -6.06, 18.93], [-0.09, -2.25, 20.04], [-8.03, -5.4, 20.38], [-2.06, -3.94, 20.62], [-4.04, -11.57, 7.48], [-2.02, -9.99, 7.39], [-4.04, -7.1, 7.85], [-4.04, -9.4, 8.9], [-4.04, -11.77, 9.93], [-2.02, -8.94, 10.45], [-4.04, -7.27, 10.62], [-2.02, -6.86, 12.25], [-2.02, -11.22, 12.37], [-4.04, -8.43, 13.0], [-4.04, -10.77, 13.94], [-2.02, -7.05, 14.88], [-2.02, -10.33, 15.51], [-4.04, -8.62, 15.63], [-2.01, -8.23, 17.28], [-4.04, -6.56, 17.36], [-4.04, -9.75, 18.03], [-4.02, -0.01, 18.92], [-1.96, -8.32, 20.01], [-2.05, -11.45, 20.4], [-4.12, -9.93, 20.61], [-0.0, -11.57, 7.48], [-6.06, -9.99, 7.39], [-0.0, -7.1, 7.85], [-0.0, -9.4, 8.9], [-8.08, -11.77, 9.93], [-6.06, -8.94, 10.45], [-8.08, -7.27, 10.62], [-6.06, -6.86, 12.25], [-6.06, -11.22, 12.37], [0.0, -8.43, 13.0], [0.0, -10.77, 13.94], [-6.06, -7.05, 14.88], [-6.06, -10.33, 15.51], [-8.08, -8.62, 15.63], [-6.06, -8.24, 17.25], [-8.07, -6.55, 17.37], [-8.07, -9.77, 18.01], [-0.03, -0.0, 18.92], [-6.09, -8.32, 20.06], [-6.05, -11.64, 20.33], [-8.01, -9.99, 20.61], [-6.29, -0.0, 32.93], [-4.94, -11.07, 32.34], [-6.29, -1.85, 32.3], [-6.29, -9.84, 31.8], [-4.94, -11.51, 30.54], [-6.29, -10.36, 29.97], [-4.94, -1.27, 29.92], [-4.94, -9.23, 29.37], [-6.29, -10.91, 28.14], [-4.94, -9.76, 27.56], [-6.29, -0.66, 27.56], [-6.29, -8.62, 26.97], [-4.94, -10.3, 25.75], [-6.29, -9.15, 25.15], [-4.93, -0.06, 25.2], [-4.93, -1.94, 24.57], [-6.3, -9.68, 23.34], [-4.95, -2.48, 22.71], [-6.28, -11.6, 22.9], [-6.27, -1.32, 22.16], [-6.29, -6.07, 32.93], [-4.94, -5.0, 32.34], [-6.29, -7.92, 32.3], [-6.29, -3.78, 31.8], [-4.94, -5.44, 30.54], [-6.29, -4.3, 29.97], [-4.94, -7.33, 29.92], [-4.94, -3.16, 29.37], [-6.29, -4.84, 28.14], [-4.94, -3.7, 27.56], [-6.29, -6.73, 27.56], [-6.29, -2.55, 26.98], [-4.93, -4.23, 25.75], [-6.28, -3.08, 25.16], [-4.95, -6.13, 25.19], [-4.95, -8.01, 24.57], [-6.27, -3.63, 23.36], [-4.93, -8.55, 22.7], [-6.29, -5.52, 22.76], [-6.3, -7.43, 22.12], [-0.9, -0.0, 32.93], [-7.63, -11.07, 32.34], [-0.9, -1.85, 32.3], [-0.9, -9.84, 31.8], [-7.63, -11.51, 30.54], [-0.9, -10.36, 29.97], [-7.64, -1.27, 29.92], [-7.63, -9.23, 29.37], [-0.9, -10.91, 28.14], [-7.63, -9.76, 27.56], [-0.9, -0.66, 27.56], [-0.9, -8.62, 26.97], [-7.64, -10.3, 25.75], [-0.9, -9.15, 25.15], [-7.64, -0.06, 25.2], [-7.63, -1.94, 24.58], [-0.92, -9.69, 23.33], [-7.59, -2.47, 22.72], [-0.88, -11.6, 22.78], [-0.87, -1.37, 22.1], [-0.9, -6.07, 32.93], [-7.63, -5.0, 32.34], [-0.9, -7.92, 32.3], [-0.9, -3.78, 31.8], [-7.63, -5.44, 30.54], [-0.9, -4.3, 29.97], [-7.64, -7.33, 29.92], [-7.63, -3.16, 29.37], [-0.9, -4.84, 28.14], [-7.63, -3.7, 27.56], [-0.9, -6.73, 27.56], [-0.9, -2.55, 26.97], [-7.63, -4.23, 25.75], [-0.9, -3.08, 25.15], [-7.63, -6.13, 25.18], [-7.64, -8.01, 24.56], [-0.88, -3.62, 23.33], [-7.66, -8.58, 22.67], [-0.92, -5.54, 22.81], [-0.93, -7.43, 22.12], [-3.59, -0.0, 32.93], [-2.24, -11.07, 32.34], [-3.59, -1.85, 32.3], [-3.59, -9.84, 31.8], [-2.25, -11.51, 30.54], [-3.59, -10.36, 29.97], [-2.25, -1.27, 29.92], [-2.25, -9.23, 29.37], [-3.59, -10.91, 28.14], [-2.25, -9.76, 27.56], [-3.59, -0.66, 27.56], [-3.59, -8.62, 26.98], [-2.25, -10.3, 25.75], [-3.6, -9.15, 25.16], [-2.25, -0.06, 25.18], [-2.24, -1.94, 24.56], [-3.6, -9.69, 23.35], [-2.23, -2.52, 22.67], [-3.6, -11.59, 22.76], [-3.59, -1.37, 22.11], [-3.59, -6.07, 32.93], [-2.24, -5.0, 32.34], [-3.59, -7.92, 32.3], [-3.59, -3.78, 31.8], [-2.25, -5.44, 30.54], [-3.59, -4.3, 29.97], [-2.25, -7.33, 29.92], [-2.25, -3.16, 29.37], [-3.59, -4.84, 28.14], [-2.25, -3.7, 27.56], [-3.59, -6.73, 27.56], [-3.59, -2.55, 26.97], [-2.24, -4.23, 25.75], [-3.58, -3.08, 25.15], [-2.24, -6.13, 25.2], [-2.25, -8.01, 24.58], [-3.59, -3.61, 23.34], [-2.28, -8.52, 22.73], [-3.59, -5.54, 22.89], [-3.61, -7.4, 22.16]], "relaxed_positions_A": [[-6.06, -5.5, 7.48], [-4.04, -3.92, 7.39], [-6.06, -1.03, 7.85], [-6.06, -3.33, 8.9], [-6.06, -5.7, 9.93], [-4.04, -2.87, 10.45], [-6.06, -1.2, 10.62], [-4.04, -0.79, 12.25], [-4.04, -5.15, 12.37], [-6.06, -2.36, 13.0], [-6.06, -4.7, 13.94], [-4.04, -0.98, 14.88], [-4.04, -4.26, 15.51], [-6.06, -2.55, 15.63], [-4.03, -2.18, 17.27], [-6.06, -0.49, 17.33], [-6.06, -3.69, 18.05], [-6.07, -6.11, 18.94], [-4.0, -2.3, 20.09], [-4.06, -5.59, 20.35], [-6.03, -3.9, 20.61], [-2.02, -5.5, 7.48], [-0.0, -3.92, 7.39], [-2.02, -1.03, 7.85], [-2.02, -3.33, 8.9], [-2.02, -5.7, 9.93], [-0.0, -2.87, 10.45], [-2.02, -1.2, 10.62], [0.0, -0.79, 12.25], [-8.08, -5.15, 12.37], [-2.02, -2.36, 13.0], [-2.02, -4.7, 13.94], [0.0, -0.98, 14.88], [0.0, -4.26, 15.51], [-2.02, -2.55, 15.63], [-0.01, -2.17, 17.29], [-2.03, -0.49, 17.34], [-2.03, -3.73, 18.01], [-2.01, -6.11, 18.92], [-0.07, -2.31, 20.04], [-8.07, -5.5, 20.38], [-2.07, -3.99, 20.59], [-4.04, -11.57, 7.48], [-2.02, -9.99, 7.39], [-4.04, -7.1, 7.85], [-4.04, -9.4, 8.9], [-4.04, -11.77, 9.93], [-2.02, -8.94, 10.45], [-4.04, -7.27, 10.62], [-2.02, -6.86, 12.25], [-2.02, -11.22, 12.37], [-4.04, -8.43, 13.0], [-4.04, -10.77, 13.94], [-2.02, -7.05, 14.88], [-2.02, -10.33, 15.51], [-4.04, -8.62, 15.63], [-2.01, -8.24, 17.29], [-4.05, -6.56, 17.34], [-4.04, -9.77, 18.04], [-4.02, -0.05, 18.93], [-1.98, -8.39, 20.0], [-2.03, -11.53, 20.39], [-4.12, -10.01, 20.6], [-0.0, -11.57, 7.48], [-6.06, -9.99, 7.39], [-0.0, -7.1, 7.85], [-0.0, -9.4, 8.9], [-8.08, -11.77, 9.93], [-6.06, -8.94, 10.45], [-8.08, -7.27, 10.62], [-6.06, -6.86, 12.25], [-6.06, -11.22, 12.37], [0.0, -8.43, 13.0], [0.0, -10.77, 13.94], [-6.06, -7.05, 14.88], [-6.06, -10.33, 15.51], [-8.08, -8.62, 15.63], [-6.07, -8.24, 17.27], [-8.07, -6.55, 17.34], [-8.08, -9.79, 18.02], [-0.02, -0.05, 18.92], [-6.09, -8.37, 20.11], [-6.05, -11.72, 20.34], [-8.0, -10.06, 20.59], [-6.28, 0.03, 32.97], [-4.94, -11.03, 32.39], [-6.29, -1.82, 32.34], [-6.28, -9.81, 31.85], [-4.94, -11.47, 30.58], [-6.29, -10.33, 30.01], [-4.94, -1.23, 29.97], [-4.94, -9.2, 29.41], [-6.29, -10.87, 28.19], [-4.94, -9.73, 27.61], [-6.29, -0.63, 27.61], [-6.29, -8.58, 27.02], [-4.94, -10.26, 25.79], [-6.29, -9.1, 25.18], [-4.92, -0.03, 25.23], [-4.93, -1.9, 24.61], [-6.29, -9.64, 23.38], [-4.95, -2.46, 22.71], [-6.29, -11.56, 22.94], [-6.27, -1.28, 22.19], [-6.28, -6.04, 32.97], [-4.94, -4.96, 32.39], [-6.29, -7.88, 32.34], [-6.28, -3.74, 31.85], [-4.94, -5.41, 30.58], [-6.29, -4.26, 30.01], [-4.94, -7.3, 29.97], [-4.94, -3.13, 29.41], [-6.29, -4.81, 28.19], [-4.94, -3.66, 27.61], [-6.29, -6.7, 27.61], [-6.29, -2.52, 27.02], [-4.94, -4.19, 25.79], [-6.28, -3.04, 25.19], [-4.95, -6.09, 25.23], [-4.95, -7.97, 24.61], [-6.28, -3.58, 23.38], [-4.93, -8.53, 22.71], [-6.28, -5.47, 22.76], [-6.29, -7.39, 22.12], [-0.9, 0.03, 32.97], [-7.63, -11.03, 32.39], [-0.9, -1.82, 32.34], [-0.9, -9.81, 31.85], [-7.63, -11.47, 30.58], [-0.9, -10.33, 30.01], [-7.63, -1.23, 29.97], [-7.63, -9.2, 29.41], [-0.9, -10.87, 28.19], [-7.63, -9.73, 27.61], [-0.9, -0.63, 27.61], [-0.9, -8.58, 27.02], [-7.64, -10.26, 25.79], [-0.9, -9.11, 25.18], [-7.65, -0.03, 25.23], [-7.63, -1.9, 24.61], [-0.92, -9.65, 23.37], [-7.6, -2.44, 22.71], [-0.88, -11.56, 22.82], [-0.88, -1.32, 22.13], [-0.9, -6.04, 32.97], [-7.63, -4.96, 32.39], [-0.9, -7.88, 32.34], [-0.9, -3.74, 31.85], [-7.63, -5.41, 30.58], [-0.9, -4.26, 30.01], [-7.63, -7.3, 29.97], [-7.63, -3.13, 29.41], [-0.9, -4.81, 28.19], [-7.63, -3.66, 27.61], [-0.9, -6.7, 27.61], [-0.9, -2.52, 27.02], [-7.63, -4.19, 25.78], [-0.9, -3.04, 25.18], [-7.63, -6.1, 25.22], [-7.64, -7.97, 24.6], [-0.88, -3.57, 23.37], [-7.65, -8.54, 22.69], [-0.91, -5.5, 22.87], [-0.9, -7.38, 22.15], [-3.59, 0.03, 32.97], [-2.24, -11.03, 32.39], [-3.59, -1.82, 32.34], [-3.59, -9.81, 31.85], [-2.25, -11.47, 30.58], [-3.59, -10.33, 30.01], [-2.25, -1.23, 29.97], [-2.25, -9.2, 29.41], [-3.59, -10.87, 28.19], [-2.25, -9.73, 27.61], [-3.59, -0.63, 27.61], [-3.59, -8.58, 27.02], [-2.25, -10.26, 25.78], [-3.6, -9.11, 25.18], [-2.25, -0.03, 25.21], [-2.24, -1.9, 24.6], [-3.59, -9.65, 23.37], [-2.23, -2.48, 22.68], [-3.6, -11.55, 22.77], [-3.59, -1.33, 22.12], [-3.59, -6.04, 32.97], [-2.24, -4.96, 32.39], [-3.59, -7.88, 32.34], [-3.59, -3.74, 31.85], [-2.25, -5.41, 30.58], [-3.59, -4.26, 30.01], [-2.25, -7.3, 29.97], [-2.25, -3.13, 29.41], [-3.59, -4.81, 28.19], [-2.25, -3.66, 27.61], [-3.59, -6.7, 27.61], [-3.59, -2.52, 27.02], [-2.24, -4.19, 25.79], [-3.59, -3.04, 25.18], [-2.24, -6.1, 25.23], [-2.25, -7.97, 24.61], [-3.59, -3.57, 23.38], [-2.27, -8.5, 22.71], [-3.59, -5.5, 22.93], [-3.61, -7.35, 22.18]], "largest_force_eV_per_A": 0.056}, "run_times": ["structure search with the learned potential PET-MAD and D3 (204 atoms): 407 s on 16 vCPUs (AMD EPYC).", "r²SCAN+rVV10 relaxation of a slab in our DFT code, 3 runs (84 to 204 atoms): 89 to 755 s each on 16 vCPUs (AMD EPYC).", "r²SCAN+rVV10 single point of a slab in our DFT code (204 atoms): 427 s on 60 vCPUs (Intel Xeon).", "r²SCAN+rVV10 single point of a slab in our DFT code, 2 runs (84 to 120 atoms): 158 to 333 s each on 16 vCPUs (AMD EPYC, Intel Xeon)."]}